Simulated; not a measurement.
{"material": "amorphous Si₃₇Te₆₃", "family": "selector and phase-change alloys", "design": {"base": "Te", "second": "Si", "second_percent": 37, "third": null, "third_percent": 0, "fourth": null, "fourth_percent": 0}, "nominal_atomic_percent": {"Si": 37.0, "Te": 63.0}, "method": "One cell of this glass, which learned potentials quenched from the melt and DFT then relaxed. One cell's values scatter about the glass's. The melts were cooled under a load, which was chosen to bring six trial glasses near their measured densities. So fast a quench leaves more disorder than a real glass has, and the composition may really crystallise or unmix. VASP then calculated the cells in r²SCAN+rVV10 at one k-point, without spin. A cell counts as relaxed if no force is over 0.15 eV/Å. A learned potential proposes how the ions follow a strain or a field, and directions in which it slides are pinned. That can leave one cell's modulus a fifth too high. The moduli are Voigt's averages, an upper bound. Neighbours are counted within 0.4 Å of the sum of their covalent radii but not across four-membered rings, and their means are over the atoms. The mean bond length averages each kind of bond's median. The formation energy is from the elements' crystals and molecules, whose runs had their own cutoff and k-meshes, with no correction. The electrons' responses are plain r²SCAN's. The spectrum is of independent electrons on a finer mesh, with the empty bands raised by HSE06's shift. Tauc's line is fitted where α is 100,000 to 400,000 per cm. The index is at 1550 nm, from that spectrum alone. The index leaves out the defects' absorption, below the Tauc gap or under 0.25 eV in r²SCAN. A nearly gapless cell's index can be a fifth from the others'.", "check_against_measurements": {"summary": "Against measurements on chalcogenide films and glasses, this method's mean error, and its root-mean-square error in a change, were: density 3% low and 4% (32 cases, and 1 with no value); Young's modulus 14% low and 20% (32 cases); index 7% high and 11% (18 cases); dielectric constant κ 4% high and 24% (8 cases, and 2 with no value); Tauc gap 22% low and 29% (27 cases). Over amorphous materials of all sorts, they were 1% high and 2% for 50 bond lengths, and 1% high and 13% for 53 coordination numbers. Between like materials the Tauc gap did no better than predicting no change. There were too few cases to judge dielectric constant κ. No formation energy or thermal conductivity was compared.", "properties": {"density": {"bar": "met", "least_change_taken_as_resolved": "10%"}, "Young's modulus": {"bar": "missed, with an error in a change of 20%, against a bar of 13% and 44% for predicting no change", "least_change_taken_as_resolved": "22%"}, "refractive index": {"bar": "missed, with an error in a change of 11%, against a bar of 3.5% and 22% for predicting no change", "least_change_taken_as_resolved": "13%"}, "mean bond length": {"bar": "missed, with an error in a change of 2.7% among films, against a bar of 2% and 22% for predicting no change", "least_change_taken_as_resolved": "4%"}, "mean coordination number": {"bar": "missed, with an error in a change of 13% (15% among films), against a bar of 10% and 69% for predicting no change", "least_change_taken_as_resolved": "17%"}}, "failed": {"Tauc gap, between like materials": "an error in a change of 29%, against a bar of 9% and 24% for predicting no change"}}, "atoms_in_the_cell": {"Si": 37, "Te": 63}, "density_g_per_cm3": 4.335, "youngs_modulus_gpa": 19.271, "mean_coordination": 2.8, "mean_bond_length_angstrom": 2.542, "formation_energy_ev_per_atom": 0.022, "static_dielectric_constant": 12.481, "refractive_index": 3.044, "tauc_gap_ev": 1.141, "bulk_modulus_gpa": 14.709, "shear_modulus_gpa": 7.518, "electronic_dielectric_constant": 8.638, "hse06_gap_between_levels_at_gamma_ev": 1.1, "failures": [], "structure_from_the_learned_potential": {"cubic_cell_side_angstrom": 15.181, "positions_angstrom": {"Si": [[8.874, 10.347, 5.856], [3.186, 12.111, 3.02], [13.07, 11.922, 0.346], [3.058, 10.938, 5.035], [12.536, 0.034, 9.539], [4.778, 2.973, 12.132], [6.878, 0.185, 10.436], [8.893, 0.881, 9.359], [3.573, 1.341, 8.917], [10.606, 13.765, 2.628], [5.467, 2.061, 10.079], [4.271, 10.746, 1.419], [10.647, 11.445, 3.396], [10.05, 4.179, 7.507], [7.156, 10.274, 12.96], [2.422, 4.118, 2.346], [8.34, 2.57, 7.817], [12.163, 2.319, 9.657], [1.468, 2.933, 6.518], [11.812, 3.748, 1.929], [2.685, 4.358, 13.882], [3.451, 11.192, 14.476], [14.284, 10.381, 9.245], [12.601, 5.841, 9.994], [13.003, 12.083, 11.523], [4.959, 10.207, 6.22], [7.705, 9.214, 9.452], [0.214, 12.239, 0.346], [9.907, 3.506, 3.389], [14.72, 8.203, 10.07], [3.725, 7.65, 3.837], [0.248, 4.614, 1.523], [12.059, 6.061, 1.966], [3.042, 5.38, 4.195], [3.343, 2.234, 5.311], [9.535, 1.289, 4.098], [9.341, 4.877, 0.008]], "Te": [[14.668, 10.809, 6.761], [0.76, 12.792, 2.757], [8.567, 12.244, 12.124], [0.354, 5.257, 14.241], [15.029, 1.004, 6.104], [13.637, 3.766, 11.036], [0.729, 14.187, 14.011], [6.651, 2.598, 13.848], [6.426, 12.095, 1.436], [8.864, 9.623, 3.452], [1.806, 12.35, 6.777], [0.239, 12.04, 10.785], [4.653, 10.068, 12.504], [6.548, 4.006, 8.868], [12.352, 10.631, 13.483], [7.534, 15.097, 12.875], [13.918, 6.77, 8.089], [5.448, 8.113, 9.482], [10.496, 7.149, 0.356], [14.037, 2.694, 2.461], [14.452, 6.948, 2.158], [1.705, 8.838, 4.744], [6.9, 11.908, 6.248], [12.241, 3.055, 7.204], [4.19, 4.697, 0.681], [7.805, 5.145, 13.217], [2.035, 3.317, 8.925], [11.035, 11.642, 5.89], [10.489, 14.484, 8.206], [9.162, 8.434, 7.504], [7.911, 4.24, 2.021], [2.979, 14.68, 10.495], [8.566, 8.497, 11.739], [3.803, 10.081, 8.462], [12.905, 7.553, 11.782], [1.782, 8.022, 10.953], [14.828, 14.709, 8.546], [7.627, 1.261, 5.746], [4.997, 4.13, 5.157], [2.481, 1.653, 2.997], [12.323, 6.572, 4.393], [4.326, 8.2, 1.435], [5.763, 7.979, 5.362], [10.073, 2.246, 11.094], [4.009, 5.376, 11.982], [12.299, 14.467, 11.958], [10.081, 5.709, 9.532], [7.901, 9.952, 0.103], [11.846, 10.986, 9.579], [11.71, 0.054, 4.408], [4.143, 0.255, 6.664], [2.711, 1.946, 13.117], [0.914, 5.224, 5.593], [4.831, 13.924, 3.337], [9.606, 5.362, 5.238], [1.134, 10.171, 14.42], [8.467, 15.086, 2.26], [12.612, 10.339, 2.257], [5.359, 13.408, 9.745], [8.005, 11.775, 9.326], [11.784, 14.077, 0.421], [3.418, 13.736, 14.512], [11.043, 3.053, 14.824]]}}, "structure_relaxed_by_dft": {"cubic_cell_side_angstrom": 15.15, "positions_angstrom": {"Si": [[8.78, 10.233, 5.832], [3.198, 12.119, 2.994], [13.052, 11.886, 0.326], [3.048, 10.918, 4.967], [12.526, 15.119, 9.525], [4.614, 3.009, 12.022], [6.851, 0.231, 10.46], [8.867, 0.904, 9.388], [3.564, 1.339, 8.847], [10.515, 13.675, 2.566], [5.434, 2.06, 10.048], [4.379, 10.813, 1.428], [10.522, 11.375, 3.333], [10.056, 4.159, 7.536], [7.198, 10.339, 12.907], [2.465, 4.159, 2.275], [8.332, 2.587, 7.861], [12.152, 2.242, 9.656], [1.453, 2.938, 6.433], [11.819, 3.717, 1.997], [2.534, 4.434, 13.718], [3.534, 11.208, 14.453], [14.294, 10.301, 9.188], [12.625, 5.742, 10.03], [13.01, 11.992, 11.507], [4.906, 10.199, 6.206], [7.659, 9.225, 9.422], [0.231, 12.246, 0.337], [9.939, 3.479, 3.475], [14.789, 8.158, 10.065], [3.762, 7.675, 3.855], [0.252, 4.653, 1.556], [12.001, 6.035, 1.985], [3.101, 5.395, 4.13], [3.338, 2.239, 5.253], [9.601, 1.27, 4.194], [9.286, 4.732, 0.061]], "Te": [[14.59, 10.827, 6.717], [0.793, 12.876, 2.711], [8.633, 12.295, 12.033], [0.205, 5.265, 14.237], [14.954, 1.022, 6.086], [13.615, 3.66, 11.079], [0.73, 14.117, 13.876], [6.394, 2.523, 13.89], [6.516, 12.197, 1.491], [8.809, 9.473, 3.44], [1.765, 12.339, 6.681], [0.275, 12.008, 10.706], [4.704, 10.116, 12.449], [6.545, 4.028, 8.905], [12.386, 10.521, 13.471], [7.5, 15.114, 12.913], [14.022, 6.609, 8.149], [5.396, 8.148, 9.428], [10.375, 7.037, 0.358], [14.057, 2.72, 2.55], [14.363, 6.968, 2.192], [1.703, 8.812, 4.75], [6.861, 11.86, 6.187], [12.241, 3.027, 7.192], [4.094, 4.831, 0.497], [7.683, 4.956, 13.281], [2.032, 3.332, 8.834], [10.846, 11.667, 5.818], [10.433, 14.432, 8.225], [9.175, 8.374, 7.518], [7.901, 4.101, 2.097], [2.956, 14.659, 10.44], [8.543, 8.501, 11.679], [3.729, 10.138, 8.441], [12.983, 7.479, 11.774], [1.858, 8.13, 11.064], [14.814, 14.654, 8.523], [7.665, 1.229, 5.807], [5.0, 4.138, 5.174], [2.593, 1.682, 2.873], [12.236, 6.55, 4.415], [4.54, 8.288, 1.521], [5.712, 7.921, 5.484], [10.086, 2.217, 11.129], [3.777, 5.43, 11.753], [12.279, 14.365, 11.937], [10.121, 5.71, 9.548], [7.911, 10.033, 0.085], [11.836, 10.852, 9.591], [11.744, 15.079, 4.329], [4.141, 0.251, 6.589], [2.526, 2.007, 12.986], [0.942, 5.245, 5.49], [4.85, 13.916, 3.415], [9.545, 5.356, 5.279], [1.216, 10.171, 14.436], [8.473, 0.009, 2.302], [12.612, 10.389, 2.311], [5.394, 13.402, 9.747], [8.039, 11.784, 9.242], [11.634, 13.968, 0.35], [3.426, 13.752, 14.443], [11.045, 2.957, 14.879]]}}, "run_times": ["melt and quench on a learned NEP in LAMMPS, and an anneal on PET-MAD-S 1.6, 6 runs (100 atoms): 1,344 to 1,421 s each on 4 vCPUs (AMD EPYC).", "r²SCAN+rVV10 relaxation in VASP, 6 runs (100 atoms): 491 to 1,530 s each on 16 vCPUs (AMD EPYC, Intel Xeon).", "r²SCAN response to a field in VASP, 3 runs (100 atoms): 1,683 to 3,640 s each on 16 vCPUs (AMD EPYC, Intel Xeon).", "r²SCAN+rVV10 force constants in VASP, 3 runs (100 atoms): 567 to 1,135 s each on 16 vCPUs (AMD EPYC, Intel Xeon).", "r²SCAN+rVV10 elastic constants in VASP, 6 runs (100 atoms): 913 to 1,885 s each on 16 vCPUs (AMD EPYC, Intel Xeon).", "HSE06 levels in VASP, 4 runs (100 atoms): 174 to 1,545 s each on 16 vCPUs (AMD EPYC, Intel Xeon).", "r²SCAN optical spectrum in VASP, 4 runs (100 atoms): 487 to 1,063 s each on 16 vCPUs (AMD EPYC).", "r²SCAN response to a field in VASP, with no result: 118 s on 16 vCPUs (AMD EPYC)."]}